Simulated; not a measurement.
{"formula": "C18H15NO4", "space_group": "P-1", "property": "refractive index and optical absorption", "method": {"name": "r²SCAN+rVV10 by independent particles, moved to HSE06's gap, without excitons, local fields, phonons or spin–orbit coupling", "program": "dft", "known_error": "In our tests on three crystals of molecules or rare-gas atoms the refractive index was 6 to 9% too high, partly because their relaxed cells are denser than the measured ones."}, "notes": ["Local fields, which are strong in a molecule or a molecular ion, would lower the index most along its bonds, and can halve the birefringence, though they hardly changed a carbonate's.", "The onsets rest on HSE06's gap, which is too narrow in such crystals, and leave out excitons, which lower a real edge and so take back much of that error, or reverse it. In our two tests, that gap lay 0.3 and 0.4 eV above the measured edge of absorption.", "Coordinates of k are in the reciprocal axes of the conventional cell.", "The remaining notes are on the crystal's structure and ground state.", "In a crystal of molecules, the gap in r²SCAN+rVV10 was typically 35 to 45% narrower than by G₀W₀ in our tests."], "values": {"refractive_index_at_long_wavelengths": 1.89, "electronic_permittivity": 3.56, "refractive_index_at_589_nm": 2.0, "refractive_index_at_589_nm_by_polarisation": {"at 35° from b": 1.54, "at 39° from a": 2.11, "at 26° from c": 2.27}, "birefringence_at_long_wavelengths": 0.564, "birefringence_at_589_nm": 0.726, "abbe_number": 7.4, "onset_of_direct_absorption_at_1_per_μm_eV": 2.86, "onset_above_band_gap_eV": 0.15, "onset_of_direct_absorption_at_10_per_μm_eV": 2.89, "direct_absorption_at_589_nm_per_μm": 0, "efficiency_of_an_ideal_solar_cell_0.5_μm_thick_by_direct_absorption_percent": 5.9}, "structure": {"cell": {"a": 5.643, "b": 7.952, "c": 15.499, "alpha": 101.34, "beta": 96.04, "gamma": 91.63}, "sites": [["C", "2i", -0.0022, 0.2397, 0.2006], ["C", "2i", 0.0173, 0.6868, 0.1313], ["C", "2i", 0.0317, 0.9142, 0.3683], ["C", "2i", 0.0447, 0.1891, 0.7122], ["C", "2i", 0.061, 0.6082, 0.6442], ["C", "2i", 0.0758, 0.3621, 0.2767], ["C", "2i", 0.091, 0.7992, 0.2163], ["C", "2i", 0.1246, 0.2114, 0.1272], ["C", "2i", 0.1761, 0.6938, 0.0651], ["C", "2i", 0.249, 0.0117, 0.3793], ["C", "2i", 0.2887, 0.4558, 0.2773], ["C", "2i", 0.3068, 0.8959, 0.2295], ["C", "2i", 0.3364, 0.3085, 0.1289], ["C", "2i", 0.381, 0.7928, 0.0836], ["C", "2i", 0.3893, 0.0026, 0.3105], ["C", "2i", 0.4182, 0.4302, 0.2052], ["C", "2i", 0.4393, 0.186, 0.979], ["C", "2i", 0.5044, 0.2315, 0.4725], ["H", "2i", 0.0076, 0.6932, 0.5987], ["H", "2i", 0.0313, 0.4761, 0.6069], ["H", "2i", 0.0724, 0.0765, 0.5762], ["H", "2i", 0.0576, 0.1159, 0.0697], ["H", "2i", 0.1278, 0.6163, -0.0004], ["H", "2i", 0.1669, 0.837, 0.8033], ["H", "2i", 0.2121, 0.2642, 0.7225], ["H", "2i", 0.2519, 0.6322, 0.6646], ["H", "2i", 0.3515, 0.5551, 0.3346], ["H", "2i", 0.3305, 0.8352, 0.5363], ["H", "2i", 0.3877, 0.6135, 0.9313], ["H", "2i", 0.4186, 0.4942, 0.7945], ["H", "2i", 0.4443, 0.9231, 0.6839], ["H", "2i", 0.4797, 0.3184, 0.4261], ["H", "2i", 0.4879, 0.6971, 0.4598], ["O", "2i", 0.1678, 0.4074, 0.8825], ["O", "2i", 0.2786, 0.0746, 0.9568], ["O", "2i", 0.3043, 0.1129, 0.4606], ["O", "2i", 0.45, 0.8915, 0.1641], ["N", "2i", 0.4738, 0.2976, 0.058]], "relaxed_in": "r²SCAN+rVV10", "starting_structure": "a measured one from the Crystallography Open Database"}, "ground_state": {"method": "r²SCAN+rVV10", "program": "dft", "energy_above_hull_meV_per_atom": 211, "magnetic_order": "none"}, "notes_on_the_results": {"notes": ["Every transition is moved up by 0.66 eV, which makes the least direct gap 2.86 eV, as in HSE06. The band gap in HSE06 is 2.71 eV, and without phonons nothing is absorbed between the two.", "The transition across r²SCAN+rVV10's least direct gap, at a point near k = (−0.51, 0.24, 0.34), is weak: its Kane energy 2|p|²/m is 0.37 eV, as a mean over polarisations. The first transition at that point whose mean Kane energy is 1 eV or more lies 1.69 eV higher. But absorption is strong just above that gap, so the transition across the least direct gap doesn't describe the edge.", "Some polarisation reaches 1 per μm at 2.86 eV, and at 3.02 eV all of them do, a spread of 0.17 eV. The first polarisation lies at 24° from c and the last at 45° from b, 85° apart.", "Up to 10 eV, the mean ε₂, smoothed by 0.1 eV, has peaks of 1.8 at 3.2 eV and 5.0 at 5.4 eV.", "Sunlight (AM1.5G) offers 3.9 mA/cm² above the band gap of 2.71 eV, of which a film 500 nm thick on a mirror, with no reflection at its front, absorbs 2.7 by direct transitions. With only the radiative loss of a perfect absorber with that gap, a film's efficiency would be 5.9%."]}, "run_times": {"this_property": ["HSE06 single point with band energies (76 atoms, 18 k-points, bands at 7 k-points): 93 s on 32 vCPUs (Intel Xeon).", "r²SCAN+rVV10 single point with independent-particle optics (76 atoms, 30 k-points, 288 bands, k·p interpolation between the k-points): 55 s on 16 vCPUs (AMD EPYC).", "r²SCAN+rVV10 single point with independent-particle optics (76 atoms, 30 k-points, 1 k-point for the optics, 96 empty bands): 37 s on 16 vCPUs (AMD EPYC).", "Together these used 74 vCPU-minutes."]}}